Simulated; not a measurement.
{"what": "the Hf 4f, Ta 4f, N 1s and O 1s XPS lines at a defect", "defect": "a vacancy of O", "place": "2.0 Å from the electrode's outer plane at interface 1", "stack": "amorphous HfO₂ between TaN(001) electrodes with 4.8 more O per nm²", "series": ["XPS lines: A vacancy of O, in a stack of amorphous HfO₂ between TaN(001) electrodes with 4.8 more O per nm², by its depth", "XPS lines: A vacancy of O at the interface, for amorphous HfO₂ between electrodes, by the electrode"], "model": "The clean cell has 313 atoms and an area of 126 Å², with sides of 11.2 and 11.2 Å. It repeats the electrode and the oxide with no vacuum, so it's a shorted capacitor with two interfaces, whose outer planes of metal are 19.8 Å apart. The electrode is 5 atomic planes of stoichiometric rock-salt TaN(001). It has r²SCAN's lattice. The oxide has 6 O atoms beyond its formula for each interface. So thin a glass lies partly in layers along the electrodes. The learned potential PET-MAD melted the oxide and cooled it over 19 ps to its bulk's density, with springs that kept the electrode whole and the layers from mixing. r²SCAN took the lowest of 3 such stacks, tried 14 local disturbances on it (none of the last round lowered it by over 0.06 eV), and relaxed its atoms and period. It is one model, and a real interface has many structures. A barrier comes from a straight line through the oxide's inner potentials, extended towards the metal, though in a glass they can bend. ", "method": "XPS binding energies by ΔSCF in VASP 6.6.1, with plane waves to 420 eV and PAW potentials, in the meta-GGA r²SCAN, the meta-GGA LAK and the GGA PBEsol, each self-consistent. A binding energy is the total energy with one core electron taken from one atom, less the ground state's, with the atoms held. The valence electrons relax about the hole. The hole is spherical and has no spin, and the other core electrons are frozen, so there are no multiplets, spin–orbit splittings, satellites or widths. The structures were relaxed beforehand in our DFT code's r²SCAN. The runs have the one k-point (¼, ¼, 0), 0.2 eV of Gaussian smearing and no spin. The electron goes to the Fermi level, so the cell stays neutral. The hole's periodic images are removed by this study's own model of a Gaussian charge between grounded plates, with the oxide's calculated optical permittivity. The metal's electrons screen the hole, partly on its own atom, whose gain is counted in the bands within about 1 eV of the Fermi level. Holes are made only in the metal and within about 5.5 Å of it, since in so small a cell a further one and its images can pull the oxide's conduction band down to the Fermi level. The defect has the lowest form that a search found near its site, from starts that were built by rule or proposed by learned potentials. It's named as it was built, and its bonds show what it became. Only a few of the added and near atoms have a hole. Most near ones were picked for a bond to an added atom or for the largest change of their potential in our DFT code, so they aren't typical. The Fermi level sets its charge. Its own images are removed by that model too, with the static permittivity and a charge that is fitted to the far atoms' levels. The PAW files are Hf_sv_GW, N, O and Ta_sv_GW. Where mixing didn't settle, a run went on by direct minimisation, and any error from FEXCP is that first try's.", "known_errors": "Against measurements, this study's HSE06 values (r²SCAN's at metals) were off on average by 0.32 eV (28.4%) in 55 shifts of atoms at interfaces or defects (with the right sign in 50 of the 51 of 0.3 eV or more), 0.33 eV (12.1%) in 16 shifts between layers (with the right sign in 16 of the 16 of 0.3 eV or more) and 0.42 eV (42% of a typical shift of 1 eV) in 38 lines counted from another element's or from a metal's Fermi level. Our marks are 25% with nine right signs in ten for each of the first two groups, and 0.5 eV for the third. By those, the first misses. Without GeO₂'s values, whose miss led us to change Ge's PAW file, the first group was 0.29 eV (26.6%) off, and the first misses. 49 more measured values have no calculated one. A measured peak's assignment to a bonding is itself often inferred, and some were measured on another shell, as Ga's and Ge's 3d. Of the shifts in the first two groups, O's 12 were 0.50 eV (32.1%) off. As a test of the frozen core, HSE06's shifts between gas molecules were set against all-electron ΔSCF in PySCF: Hf 4f was, on average over 3 shifts, 0.29 eV (21%) too large; Ta 4f was, in one shift, 0.02 eV (1%) too small; N 1s was, on average over 5 shifts, 0.07 eV (2%) off; O 1s was, on average over 15 shifts, 0.02 eV (1%) off. The oxide's binding energies include this model's interface dipole, and are probably too high: against 18 measurements, such stacks' barriers for electrons in our DFT code's HSE06 were 0.8 eV off on average (25%) with oxidised interfaces and 1.3 eV (42%) with stoichiometric ones, mostly too low. In r²SCAN, in two stacks on Ru, a 4 × 4 mesh of k-points lowered the metal's line by 0.12 to 0.13 eV, which can be most of a metal atom's shift, and six of the oxide's by up to 0.06 eV (6% of a shift of 1 eV). In four stacks, twice the area moved eight of the oxide's lines by −0.07 to +0.12 eV. It raised most those whose hole draws part of an electron into the oxide, as happens where the barrier is low. ", "notes": ["With the defect, N114 lies 2.1 Å from its own site in the clean stack; 6 bonds beyond the defect's own atoms have formed or broken, so the changes include a rearrangement of the stack.", "No value is given where the hole and its periodic images pull an empty level of the oxide down to the Fermi level, and so draw electrons from the metal, which sudden photoemission need not do. That is so in r²SCAN, LAK and PBEsol for Hf223 in the clean stack, Hf252 in the clean stack and Hf275 in the clean stack.", "A hole within 3.5 Å of the metal can take much of an electron from it. Its value is then that of this well-screened state, which lies up to about 1 eV under the poorly screened one, may hold only part of the line's intensity, and doesn't count in a mean line. That is so in r²SCAN and LAK for Hf189 in the clean stack, and in r²SCAN, LAK and PBEsol for Hf189 with the defect."], "conventions": "A shift is positive where the binding energy is higher, and counts from a layer's mean line in the clean stack: Hf 4f and O 1s from that of the amorphous HfO₂ and Ta 4f and N 1s from that of the electrode. A mean line is that of the layer's regular inner atoms, with their mean initial state and the mean screening of up to three of them. In the oxide they are those 3 to 5.5 Å from the metal, which screens them more than it would a thick film, and so unevenly that this zero is uncertain by a few tenths of an eV. A shift's initial-state part is that of the core's Kohn–Sham level in the ground state, and its final-state part is the rest, which comes from how the hole is screened. Each binding energy is calculated as a difference from the same line in a gas, and put on an absolute scale by the measured N 1s at 405.56 eV in NH₃ (as given in Huang, J. Chem. Theory Comput., 20, 7990, 2024) and O 1s at 539.9 eV in H₂O (as given in Huang, J. Chem. Theory Comput., 20, 7990, 2024). A shift uses no measured value. Bader charges are our DFT code's, in r²SCAN, without the hole. Atoms keep their numbers in the clean stack. A depth counts from the plane that divides two layers, which an interface's own atoms can lie on either side of. Added atoms follow the last. A change is an atom's binding energy with the defect, less its own in the clean stack. Places in Å count from the defect's centre, with z across the layers.", "mean_lines_of_the_clean_stack": [{"line": "Ta 4f", "layer": "electrode", "inner_atoms": 13, "of_which_a_hole_counts_in_the_mean": 1, "shift_eV": "the zero", "Ta 4f binding energy from the Fermi level, less that of gaseous TaF₅ from the vacuum, eV": {"r²SCAN": -11.86, "LAK": -11.78, "PBEsol": -11.39}, "standard_deviation_of_their_initial_state_shifts_in_PBEsol_eV": 0.17}, {"line": "N 1s", "layer": "electrode", "inner_atoms": 13, "of_which_a_hole_counts_in_the_mean": 1, "shift_eV": "the zero", "N 1s binding energy from the Fermi level, eV": {"r²SCAN": 398.02, "LAK": 397.97, "PBEsol": 398.3}, "standard_deviation_of_their_initial_state_shifts_in_PBEsol_eV": 0.13}, {"line": "Hf 4f", "layer": "amorphous HfO₂", "inner_atoms": 18, "of_which_a_hole_counts_in_the_mean": 0, "shift_eV": "the zero", "standard_deviation_of_their_initial_state_shifts_in_PBEsol_eV": 0.24}, {"line": "O 1s", "layer": "amorphous HfO₂", "inner_atoms": 33, "of_which_a_hole_counts_in_the_mean": 3, "shift_eV": "the zero", "O 1s binding energy from the Fermi level, eV": {"r²SCAN": 531.04, "LAK": 531.08, "PBEsol": 531.12}, "standard_deviation_of_their_initial_state_shifts_in_PBEsol_eV": 0.27, "part of the line that is screening by the other layers, in the continuum model, eV": -0.31}], "the_same_atoms_in_the_clean_stack": [{"atom": "Hf189", "place": "2.9 Å into the amorphous HfO₂ from the electrode's outer plane at interface 1", "bonds_angstrom": {"O138": 2.085, "O272": 2.107, "O263": 2.131, "O288": 2.168, "O302": 2.216, "O307": 2.235, "O243": 2.322}, "bader_charge": 2.72, "Hf 4f binding energy from the Fermi level, less that of gaseous HfF₄ from the vacuum, eV": {"r²SCAN": -8.29, "LAK": -8.11, "PBEsol": -8.32}, "its_gain_of_electrons_with_the_hole_in_r²SCAN": 0.36}, {"atom": "Ta126", "place": "in the electrode's outer plane at interface 1", "bonds_angstrom": {"O263": 2.067, "N115": 2.09, "N114": 2.148, "N122": 2.199, "N92": 2.336, "N106": 2.338}, "bader_charge": 2.12, "Ta 4f shift, eV": {"r²SCAN": 0.15, "LAK": 0.15, "PBEsol": 0.09}, "parts_of_PBEsol's_shift_eV": {"initial_state": 0.08, "final_state": 0.01}, "Ta 4f binding energy from the Fermi level, less that of gaseous TaF₅ from the vacuum, eV": {"r²SCAN": -11.71, "LAK": -11.63, "PBEsol": -11.3}}, {"atom": "N114", "place": "in the electrode's outer plane at interface 1", "bonds_angstrom": {"Ta118": 2.117, "Ta126": 2.148, "Ta125": 2.165, "Ta96": 2.194, "Ta119": 2.255}, "bader_charge": -1.71, "N 1s shift, eV": {"r²SCAN": -0.65, "LAK": -0.65, "PBEsol": -0.62}, "parts_of_PBEsol's_shift_eV": {"initial_state": -0.57, "final_state": -0.05}, "N 1s binding energy from the Fermi level, eV": {"r²SCAN": 397.38, "LAK": 397.32, "PBEsol": 397.67}}, {"atom": "O243", "place": "2.1 Å into the amorphous HfO₂ from the electrode's outer plane at interface 1", "bonds_angstrom": {"Ta116": 1.974, "Hf173": 2.019, "Hf189": 2.322}, "bond_angles_degrees": [102, 106, 150], "bader_charge": -1.27, "O 1s shift, eV": {"r²SCAN": -0.42, "LAK": -0.46, "PBEsol": -0.35}, "parts_of_PBEsol's_shift_eV": {"initial_state": -0.02, "final_state": -0.33}, "O 1s binding energy from the Fermi level, eV": {"r²SCAN": 530.61, "LAK": 530.62, "PBEsol": 530.77}, "its_gain_of_electrons_with_the_hole_in_r²SCAN": 0.0}], "with_the_defect": [{"place": "2.0 Å into the amorphous HfO₂ from the electrode's outer plane at interface 1", "new_bonds_angstrom": {"N114–Hf270": 2.08, "Ta126–O243": 2.23, "O165–Hf189": 2.49, "Hf223–O302": 2.09, "Hf255–O294": 2.31}, "broken_bonds_angstrom": {"Ta96–N114": 3.61, "N114–Ta118": 3.72, "N114–Ta125": 3.57, "Ta129–O302": 3.03}, "atoms_with_a_hole": [{"atom": "Hf189", "which": "2.4 Å from the defect's centre", "place": "3.0 Å into the amorphous HfO₂ from the electrode's outer plane at interface 1", "bonds_angstrom": {"O272": 2.019, "O138": 2.08, "O288": 2.122, "O307": 2.189, "O243": 2.22, "O302": 2.344, "O165": 2.493}, "bader_charge": 2.72, "Hf 4f binding energy from the Fermi level, less that of gaseous HfF₄ from the vacuum, eV": {"r²SCAN": -8.19, "LAK": -8.04, "PBEsol": -8.2}, "its_gain_of_electrons_with_the_hole_in_r²SCAN": 0.54, "change_eV": {"r²SCAN": 0.1, "LAK": 0.07, "PBEsol": 0.12}, "parts_of_PBEsol's_change_eV": {"initial_state": 0.29, "final_state": -0.17}}, {"atom": "Ta126", "which": "2.0 Å from the defect's centre", "place": "in the electrode's outer plane at interface 1", "bonds_angstrom": {"N114": 1.978, "N115": 2.161, "N106": 2.222, "O243": 2.232, "N92": 2.371, "N122": 2.399}, "bader_charge": 2.02, "Ta 4f shift, eV": {"r²SCAN": 0.19, "LAK": 0.22, "PBEsol": 0.09}, "parts_of_PBEsol's_shift_eV": {"initial_state": 0.05, "final_state": 0.04}, "Ta 4f binding energy from the Fermi level, less that of gaseous TaF₅ from the vacuum, eV": {"r²SCAN": -11.67, "LAK": -11.56, "PBEsol": -11.3}, "change_eV": {"r²SCAN": 0.04, "LAK": 0.07, "PBEsol": 0.0}, "parts_of_PBEsol's_change_eV": {"initial_state": -0.03, "final_state": 0.03}}, {"atom": "N114", "which": "1.2 Å from the defect's centre", "place": "1.5 Å into the amorphous HfO₂ from the electrode's outer plane at interface 1", "bonds_angstrom": {"Ta126": 1.978, "Ta119": 2.038, "Hf270": 2.078}, "bond_angles_degrees": [93, 112, 148], "bader_charge": -1.56, "N 1s shift, eV": {"r²SCAN": -1.85, "LAK": -1.85, "PBEsol": -1.87}, "parts_of_PBEsol's_shift_eV": {"initial_state": -1.92, "final_state": 0.05}, "N 1s binding energy from the Fermi level, eV": {"r²SCAN": 396.18, "LAK": 396.12, "PBEsol": 396.43}, "its_gain_of_electrons_with_the_hole_in_r²SCAN": -0.01, "change_eV": {"r²SCAN": -1.2, "LAK": -1.2, "PBEsol": -1.24}, "parts_of_PBEsol's_change_eV": {"initial_state": -1.35, "final_state": 0.11}}, {"atom": "O243", "which": "1.8 Å from the defect's centre", "place": "1.9 Å into the amorphous HfO₂ from the electrode's outer plane at interface 1", "bonds_angstrom": {"Ta116": 2.159, "Hf189": 2.22, "Ta126": 2.232, "Hf173": 2.306}, "bader_charge": -1.33, "O 1s shift, eV": {"r²SCAN": -0.33, "LAK": -0.38, "PBEsol": -0.25}, "parts_of_PBEsol's_shift_eV": {"initial_state": 0.26, "final_state": -0.51}, "O 1s binding energy from the Fermi level, eV": {"r²SCAN": 530.71, "LAK": 530.7, "PBEsol": 530.88}, "its_gain_of_electrons_with_the_hole_in_r²SCAN": -0.01, "change_eV": {"r²SCAN": 0.09, "LAK": 0.08, "PBEsol": 0.1}, "parts_of_PBEsol's_change_eV": {"initial_state": 0.28, "final_state": -0.18}}], "near_atoms_angstrom": {"N114": [0.54, 0.9, -0.5], "O243": [-1.46, -1.04, -0.14], "Ta126": [-0.55, 0.01, -1.89], "Hf270": [0.74, 1.49, 1.48], "O288": [0.78, -0.53, 2.08], "Hf189": [0.08, -2.2, 0.96], "O197": [-1.62, 0.7, 2.13], "O307": [2.02, -2.05, -0.04], "N122": [-0.03, -2.33, -2.0], "Ta119": [1.16, 2.35, -1.8], "N115": [-1.11, 2.07, -2.22], "O138": [-1.37, -1.88, 2.42], "Ta125": [2.14, -1.92, -1.98], "N106": [-2.71, -0.39, -2.23], "Hf173": [-3.12, -0.85, 1.45], "O294": [1.53, 3.19, 0.26], "O175": [-0.55, 3.05, 1.74]}, "PBEsol's initial-state changes of the near atoms' lines, with no hole, eV": {"N114 1s": -1.35, "O243 1s": 0.28, "Ta126 4f": -0.03, "Hf270 4f": -0.32, "O288 1s": -0.1, "Hf189 4f": 0.29, "O197 1s": 0.03, "O307 1s": 0.12, "N122 1s": 0.4, "Ta119 4f": 0.39, "N115 1s": -0.25, "O138 1s": 0.1, "Ta125 4f": -0.1, "N106 1s": -0.05, "Hf173 4f": 0.47, "O294 1s": 0.14, "O175 1s": -0.07}}], "agreement_of_the_functionals_on_the_changes": {"margin": 0.1, "all methods": {"on_each_atom's_sign": {"agree": 1, "disagree": 0, "too_close_to_tell": 3}, "on_each_pair's_order": {"agree": 3, "disagree": 0, "too_close_to_tell": 3}}, "LAK against r²SCAN": {"on_each_atom's_sign": {"agree": 1, "disagree": 0, "too_close_to_tell": 3}, "on_each_pair's_order": {"agree": 3, "disagree": 0, "too_close_to_tell": 3}, "mean_difference": -0.0025, "mean_absolute_difference_as_percent_of_the_mean_size": 4.9, "mean_absolute_difference_in_changes_between_atoms_as_percent_of_their_mean_size": 4.8}, "PBEsol against r²SCAN": {"on_each_atom's_sign": {"agree": 1, "disagree": 0, "too_close_to_tell": 3}, "on_each_pair's_order": {"agree": 3, "disagree": 0, "too_close_to_tell": 3}, "mean_difference": -0.0125, "mean_absolute_difference_as_percent_of_the_mean_size": 7.7, "mean_absolute_difference_in_changes_between_atoms_as_percent_of_their_mean_size": 5.8}}, "median minutes for one hole on 32 CPUs, with each functional starting from the last one's orbitals": {"PBEsol": 12.4, "r²SCAN": 8.2, "LAK": 13.6}, "run_times": ["single points of the ground state in VASP, in PBEsol, then r²SCAN, then LAK, 2 runs (312 to 313 atoms): 2,100 to 2,441 s each on 32 vCPUs (AMD EPYC).", "single points with a core hole in VASP, in PBEsol, then r²SCAN, then LAK, 16 runs (312 to 313 atoms): 1,181 to 5,182 s each on 32 vCPUs (AMD EPYC, Intel Xeon)."]}